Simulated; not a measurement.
{"series": "Core levels of the products of the adsorption of the compounds MF6 on bare Co(0001)", "what_changes": "the central atom M", "about": "These values are gathered from the members' own records, and the series may have further members that aren't given here. A pair of members is compared in the methods that have both. The methods disagree on it if two put it in opposite orders, each by more than any stated margin, and it's otherwise too close to tell if one is within that margin. Signs are counted likewise. A percentage is null where the mean size is within the margin. Agreement between methods doesn't show that they're right.", "quantities": [{"quantity": "F 1s binding energy from the Fermi level, in eV", "methods_and_checks": ["Plane-wave PAW DFT in VASP 6.6.1, as the difference of total energies with and without a core hole, corrected on a surface for the hole's periodic images. Each functional takes the same structure, which r²SCAN+rVV10 in our DFT code relaxed, mostly from a learned potential's proposal. Each element's binding energies are tied to one measured line, so the functionals' agreement on their size shows little, and it's their changes between members that test them. The runs have a frozen core, and on our test molecules r²SCAN's 2p shifts of Al, Si, P and S were on average 6 to 7% larger than all-electron PySCF's, by up to 0.6 eV, and some metals' were off by as large a share or more. A small shift whose initial- and final-state parts nearly cancel can be off by a larger one. A member with unlike atoms of an element gives the sort that its note names. Unless the quantity names an element, that atom can be of another element from one member to the next, as the one that binds comes first. Outside metals each face has its own zero, its vacuum level, so a change of binding energy between faces includes that of their potentials, and spectra wouldn't show it as it stands. Members can differ in their site and coverage, and their own records have the known errors."], "members": [{"member": "SF6", "note": "1s of F, bonded to 3 Co of the surface; its sort is unchecked against measurements", "r²SCAN": 683.84, "RPBE": 683.77, "PBEsol": 683.87}, {"member": "MoF6", "note": "1s of F, bonded to 3 Co of the surface; its sort is unchecked against measurements", "r²SCAN": 683.67, "RPBE": 683.59, "PBEsol": 683.72}], "agreement": {"margin": 0.1, "all methods": {"on_each_member's_sign": {"agree": 2, "disagree": 0}, "on_each_pair's_order": {"agree": 1, "disagree": 0}}, "RPBE against r²SCAN": {"on_each_member's_sign": {"agree": 2, "disagree": 0}, "on_each_pair's_order": {"agree": 1, "disagree": 0}, "mean_difference": -0.075, "mean_absolute_difference_as_percent_of_the_mean_size": 0.0, "mean_absolute_difference_in_changes_between_members_as_percent_of_their_mean_size": 5.9}, "PBEsol against r²SCAN": {"on_each_member's_sign": {"agree": 2, "disagree": 0}, "on_each_pair's_order": {"agree": 1, "disagree": 0}, "mean_difference": 0.04, "mean_absolute_difference_as_percent_of_the_mean_size": 0.0, "mean_absolute_difference_in_changes_between_members_as_percent_of_their_mean_size": 11.8}}}, {"quantity": "shift of the named atom's line from the free molecule's, in eV", "methods_and_checks": ["Plane-wave PAW DFT in VASP 6.6.1, as the difference of total energies with and without a core hole, corrected on a surface for the hole's periodic images. Each functional takes the same structure, which r²SCAN+rVV10 in our DFT code relaxed, mostly from a learned potential's proposal. Each element's binding energies are tied to one measured line, so the functionals' agreement on their size shows little, and it's their changes between members that test them. The runs have a frozen core, and on our test molecules r²SCAN's 2p shifts of Al, Si, P and S were on average 6 to 7% larger than all-electron PySCF's, by up to 0.6 eV, and some metals' were off by as large a share or more. A small shift whose initial- and final-state parts nearly cancel can be off by a larger one. A member with unlike atoms of an element gives the sort that its note names. Unless the quantity names an element, that atom can be of another element from one member to the next, as the one that binds comes first. Outside metals each face has its own zero, its vacuum level, so a change of binding energy between faces includes that of their potentials, and spectra wouldn't show it as it stands. Members can differ in their site and coverage, and their own records have the known errors."], "members": [{"member": "SF6", "note": "1s of F, bonded to 3 Co of the surface; counted from free SF6's F bonded to S; its sort is unchecked against measurements", "r²SCAN": -6.02, "RPBE": -6.04, "PBEsol": -5.82}, {"member": "MoF6", "note": "3d5/2 of Mo in F5Mo, bonded to 5 F, and to Co of the surface; counted from free MoF6's Mo bonded to 6 F; its own record has a doubt; its sort is unchecked against measurements", "r²SCAN": -8.95, "RPBE": -8.37, "PBEsol": -7.96}], "agreement": {"margin": 0.1, "all methods": {"on_each_member's_sign": {"agree": 2, "disagree": 0}, "on_each_pair's_order": {"agree": 1, "disagree": 0}}, "RPBE against r²SCAN": {"on_each_member's_sign": {"agree": 2, "disagree": 0}, "on_each_pair's_order": {"agree": 1, "disagree": 0}, "mean_difference": 0.28, "mean_absolute_difference_as_percent_of_the_mean_size": 4.0, "mean_absolute_difference_in_changes_between_members_as_percent_of_their_mean_size": 20.5}, "PBEsol against r²SCAN": {"on_each_member's_sign": {"agree": 2, "disagree": 0}, "on_each_pair's_order": {"agree": 1, "disagree": 0}, "mean_difference": 0.595, "mean_absolute_difference_as_percent_of_the_mean_size": 7.9, "mean_absolute_difference_in_changes_between_members_as_percent_of_their_mean_size": 27.0}}}, {"quantity": "shift from the substrate's own line, of a surface atom that the species has changed, in eV", "methods_and_checks": ["Plane-wave PAW DFT in VASP 6.6.1, as the difference of total energies with and without a core hole, corrected on a surface for the hole's periodic images. Each functional takes the same structure, which r²SCAN+rVV10 in our DFT code relaxed, mostly from a learned potential's proposal. Each element's binding energies are tied to one measured line, so the functionals' agreement on their size shows little, and it's their changes between members that test them. The runs have a frozen core, and on our test molecules r²SCAN's 2p shifts of Al, Si, P and S were on average 6 to 7% larger than all-electron PySCF's, by up to 0.6 eV, and some metals' were off by as large a share or more. A small shift whose initial- and final-state parts nearly cancel can be off by a larger one. A member with unlike atoms of an element gives the sort that its note names. Unless the quantity names an element, that atom can be of another element from one member to the next, as the one that binds comes first. Outside metals each face has its own zero, its vacuum level, so a change of binding energy between faces includes that of their potentials, and spectra wouldn't show it as it stands. Members can differ in their site and coverage, and their own records have the known errors."], "members": [{"member": "SF6", "note": "2p3/2 of surface Co bonded to 9 Co, and to F of the species; its own record has a doubt; its sort is unchecked against measurements", "r²SCAN": -0.12, "RPBE": -0.2, "PBEsol": -0.21}, {"member": "MoF6", "note": "2p3/2 of surface Co bonded to 9 Co, and to F of the species; its own record has a doubt; its sort is unchecked against measurements", "r²SCAN": -0.18, "RPBE": -0.23, "PBEsol": -0.23}], "agreement": {"margin": 0.1, "all methods": {"on_each_member's_sign": {"agree": 2, "disagree": 0}, "on_each_pair's_order": {"agree": 0, "disagree": 0, "too_close_to_tell": 1}}, "RPBE against r²SCAN": {"on_each_member's_sign": {"agree": 2, "disagree": 0}, "on_each_pair's_order": {"agree": 0, "disagree": 0, "too_close_to_tell": 1}, "mean_difference": -0.065, "mean_absolute_difference_as_percent_of_the_mean_size": 43.3, "mean_absolute_difference_in_changes_between_members_as_percent_of_their_mean_size": null}, "PBEsol against r²SCAN": {"on_each_member's_sign": {"agree": 2, "disagree": 0}, "on_each_pair's_order": {"agree": 0, "disagree": 0, "too_close_to_tell": 1}, "mean_difference": -0.07, "mean_absolute_difference_as_percent_of_the_mean_size": 46.7, "mean_absolute_difference_in_changes_between_members_as_percent_of_their_mean_size": null}}}]}